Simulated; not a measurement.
{"formula": "CuAu2F8", "space_group": "P-1", "property": "band gap", "method": {"name": "HSE06, without phonons or spin–orbit coupling, but for the values that name the coupling", "program": "dft", "known_error": "In our tests on 44 magnetic insulators of 3d metals, HSE06 missed the measured gap, mostly an edge of absorption, by 0.7 eV on average, and was usually too wide."}, "notes": ["The least direct gap is taken within one spin.", "HSE06's band edges were sought on its k-mesh, at points where the ground state's bands lie at or near their edges, and where its own levels pointed to a narrower gap. So a place that symmetry doesn't fix is usually taken from those bands, and is only rough.", "Excitations within a partly filled d shell can absorb light far below this gap.", "That is with the moments along c, and is only an estimate, since a magnet's band edges may be other states in the two methods.", "Coordinates of k are in the reciprocal axes of the conventional cell.", "The remaining notes are on the crystal's structure and ground state.", "r²SCAN+rVV10 can choose the wrong magnetic order, or give one to a crystal that really has none."], "caution": "The crystal's structure or ground state is in some doubt; see the notes after the results.", "structure": {"cell": {"a": 5.362, "b": 5.16, "c": 5.606, "alpha": 84.06, "beta": 71.53, "gamma": 81.27}, "sites": [["Cu", "1a", 0, 0, 0], ["Au", "2i", 0.3525, 0.2544, 0.3249], ["F", "2i", 0.0626, 0.2495, 0.6335], ["F", "2i", 0.1114, 0.2735, 0.1198], ["F", "2i", 0.341, 0.7752, 0.981], ["F", "2i", 0.4089, 0.7532, 0.4833]], "relaxed_in": "r²SCAN+rVV10", "starting_structure": "a calculated one from the Alexandria database"}, "values": {"band_gap_eV": 3.58, "gap_type": "between opposite spins", "valence_top_at": "near k = (0.25, 0.5, −0.08)", "conduction_bottom_at": "near k = (0.18, 0.33, 0.23)", "least_direct_gap_eV": 3.65, "least_direct_gap_at": "near k = (0.18, 0.37, 0.2)", "band_gap_with_spin_orbit_eV": 3.59, "sizes_of_the_largest_moments_within_atomic_spheres_μB": {"Cu": 0.82}}, "ground_state": {"method": "r²SCAN+rVV10", "program": "dft", "energy_above_hull_meV_per_atom": 15, "band_gap_eV": 1.02, "band_gap_with_spin_orbit_eV": 1.02, "magnetic_order": "ferromagnetic", "kind_of_order_is_decided_in_this_method": false}, "notes_on_the_results": {"notes": ["The valence top is in the majority spin, and the conduction bottom in the other.", "The gap with spin–orbit coupling is HSE06's, plus the 0.01 eV that the coupling adds to the gap in r²SCAN+rVV10 on this structure.", "The remaining notes are on the crystal's structure and ground state.", "The crystal lies 15 meV per atom above another structure of this formula, one built by analogy with a form of AgAu₂F₈, in space group P2_1/c.", "The magnetic order is undecided, since the lowest states are too close to rank with confidence.", "The gap depends on the order: in r²SCAN+rVV10 and on the same k-points, another state, with opposed spins and no net moment, has a gap that is 0.07 eV wider."]}, "run_times": {"this_property": ["HSE06 single point with band energies (11 atoms, 48 k-points, bands at 7 k-points, spin-polarised): 33 s on 16 vCPUs (AMD EPYC)."]}}